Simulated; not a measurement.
{"formula": "Cs2LiPuCl6", "space_group": "Fm-3m", "property": "refractive index and optical absorption", "method": {"name": "r²SCAN+rVV10 by independent particles, moved to HSE06's gap, without excitons, local fields, phonons or spin–orbit coupling", "program": "dft", "known_error": "We have no test on magnets, and in our tests on 54 other crystals with direct gaps over 1.2 eV, it missed the refractive index measured below the gap by 3% on average."}, "notes": ["Spin–orbit coupling, which is left out, splits a partly filled f shell, and may change the gap and this spectrum markedly.", "The onsets share the error of HSE06's gap. We have no test on such magnets, and in our tests on four magnetic dioxides of actinides HSE06 missed the measured gap by 0.3 eV on average.", "The remaining notes are on the crystal's structure and ground state.", "A partly filled 5f shell has several states in r²SCAN, and a calculation can end in one that is up to 0.1 eV per atom above the lowest, with another gap and another ranking of the magnetic orders.", "r²SCAN puts the filled 5f levels of plutonium too high and the empty ones too low, so the real gap may be much wider than r²SCAN's, as it was by 1.5 to 2 eV in our tests of three dioxides.", "With spin–orbit coupling a gap in r²SCAN+rVV10 is usually too narrow, so it needn't be nearer the real one than the gap without.", "r²SCAN+rVV10 can choose the wrong magnetic order, or give one to a crystal that really has none."], "caution": "Some of these results are doubtful; see the notes after them.", "structure": {"cell": {"a": 10.51}, "sites": [["Cs", "8c", 0.25, 0.25, 0.25], ["Li", "4a", 0, 0, 0], ["Pu", "4b", 0.5, 0.5, 0.5], ["Cl", "24e", 0.2432, 0, 0]], "relaxed_in": "r²SCAN+rVV10", "starting_structure": "a calculated one from the Alexandria database"}, "values": {"refractive_index_at_long_wavelengths": 1.67, "electronic_permittivity": 2.78, "refractive_index_at_589_nm": 1.69, "abbe_number": 54, "onset_of_direct_absorption_at_1_per_μm_eV": 4.01, "onset_above_band_gap_eV": 0.4, "onset_of_direct_absorption_at_10_per_μm_eV": 6.19, "direct_absorption_at_589_nm_per_μm": 0, "efficiency_of_an_ideal_solar_cell_0.5_μm_thick_by_direct_absorption_percent": 0.0}, "ground_state": {"method": "r²SCAN+rVV10", "program": "dft", "energy_above_hull_meV_per_atom": 0, "magnetic_order": "ferromagnetic", "kind_of_order_is_decided_in_this_method": false}, "notes_on_the_results": {"notes": ["Every transition is moved up by 2.61 eV, which makes the least direct gap 3.73 eV, as in HSE06. The band gap in HSE06 is 3.61 eV, and without phonons nothing is absorbed between the two.", "The transition across r²SCAN+rVV10's least direct gap, at X, is forbidden or nearly so: its Kane energy 2|p|²/m is under 0.01 eV. No transition at that point up to 3.0 eV higher has a mean Kane energy of 1 eV.", "Some polarisation reaches 1 per μm at 3.99 eV, but from 4.10 to 4.28 eV none does, and only at 4.30 eV do they all. In between, the strongest absorption falls back to 0.00 per μm, at 4.20 eV.", "Up to 11 eV, the mean ε₂, smoothed by 0.1 eV, has peaks of 0.11 at 4.4 eV, 1.1 at 6.4 eV, 2.7 at 9.1 eV and 3.3 at 9.8 eV.", "The shift exceeds the gap that it corrects, so the strength of the absorption near the edge is uncertain. Where that absorption is strong, the index is uncertain too, even at long wavelengths. In a magnet one shift for all transitions is crude, and those within an ion's own shell, which colour many such crystals, are missing. With Pu, spin–orbit coupling could lower the edge by anything from almost nothing to about 1.2 eV, and no value from this spectrum is corrected for that. If p, d or f levels of Pu form a band edge, spin–orbit coupling mixes them, which can brighten a weak or forbidden transition, though not one that parity forbids, and can shrink the spread between polarisations. r²SCAN+rVV10 misplaces the f levels of Pu, so the transitions from or to them are unreliable.", "The order of its spins splits polarisations that the given structure makes alike, so the spread of the onsets is unsure, and the birefringence may owe something to that order.", "A weaker band lies below the main absorption, and the onset at 1 per μm may be either's.", "The remaining notes are on the crystal's structure and ground state.", "The ground state's moments on plutonium are the spins alone, without the orbital moments that spin–orbit coupling brings. The real moments on plutonium, and their order, may be quite different, or they may vanish.", "The spins lie 7.4 Å or more apart and hardly couple, so they would be paramagnetic at all but the lowest temperatures.", "Its orbitals stay ordered only under a strain of 1.5%, more than they cause, so that was kept, and its energy is a little above its minimum.", "A distortion to a lower symmetry strains the crystal by up to 1.5%, which is averaged out in the structure that is given."]}, "run_times": {"this_property": ["HSE06 single point with band energies, 2 runs (10 atoms, 3×3×3 k-mesh, bands at 4 k-points, spin-polarised): 1.8 to 2.9 min each on 16 vCPUs (Intel Xeon).", "PBEsol+U single point, 2 runs (10 atoms, 2×2×2 k-mesh, spin-polarised): 7 to 10 s each on 4 vCPUs (Intel Xeon).", "PBEsol+U search for the lowest filling of the orbitals (10 atoms, 2×2×2 k-mesh, spin-polarised, light settings): 17 s on 4 vCPUs (Intel Xeon).", "r²SCAN+rVV10 single point with independent-particle optics, 2 runs (10 atoms, 5×5×5 k-mesh, spin-polarised): 65 s (1 k-point for the optics, 29 empty bands) and 7.3 min (64 empty bands, k·p interpolation between the k-points) on 4 vCPUs (Intel Xeon).", "Together these used 1.8 vCPU-hours."]}}